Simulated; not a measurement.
{"formula": "La3Ni3Si", "space_group": "C2/m", "property": "plasma frequency and Fermi velocity", "method": {"name": "r²SCAN", "program": "The DFT code and BoltzTraP2 26.3.1", "known_error": "In our tests on 28 metals, its plasma frequencies missed the measured ones by 13% in the median and were mostly too high, most of all in the magnets Fe and FeSn, at 1.7 and 2.6 times the measured."}, "notes": ["BoltzTraP2 interpolated the bands from 1574 irreducible k-points. The sums over the Fermi surface are at 300 K, without spin–orbit coupling. The plasma frequency is Drude's, unscreened. All electrons are taken to have one mean free path λ, which isn't calculated. Correlations that make electrons heavier are left out."], "structure": {"cell": {"a": 11.354, "b": 3.981, "c": 14.548, "beta": 110.71}, "sites": [["La", "4i", 0.0261, 0, 0.3855], ["La", "4i", 0.0941, 0, 0.9212], ["La", "4i", 0.2387, 0, 0.2242], ["Ni", "4i", 0.2989, 0, 0.4672], ["Ni", "4i", 0.3991, 0, 0.9251], ["Ni", "4i", 0.4456, 0, 0.7603], ["Si", "4i", 0.2542, 0, 0.6114]], "relaxed_in": "r²SCAN", "starting_structure": "a calculated one from the Alexandria database"}, "values": {"plasma_frequency_eV": 2.6, "rms_fermi_velocity_1e5_m_per_s": 2.7, "resistivity_times_mean_free_path_1e-16_ohm_m2": 21.2, "lowest_plasma_frequency_eV": 1.76, "highest_plasma_frequency_eV": 2.99, "resistivity_times_mean_free_path_along_best_axis_1e-16_ohm_m2": 15.2, "resistivity_times_mean_free_path_along_worst_axis_1e-16_ohm_m2": 40.6}, "ground_state": {"method": "r²SCAN", "program": "dft", "energy_above_hull_meV_per_atom": 44, "magnetic_order": "none"}, "notes_on_the_results": {"notes": ["The plasma frequency is 2.99 eV along b, 2.86 at 5° from the normal to the ab plane and 1.76 at 5° from a, with a root mean square of 2.60. On their own k-mesh, these sums have 0.78 states per eV and atom at the Fermi level.", "The resistivity times λ is 15.2 × 10⁻¹⁶ Ω m² along b, 19.7 at 4° from the normal to the ab plane and 40.6 at 4° from a, with a harmonic mean of 21.2."]}, "run_times": {"this_property": ["r²SCAN single point with band energies, 8 runs (14 atoms, 144 k-points): from 21 s (bands at 82 k-points) to 76 s (bands at 787 k-points) on 16 vCPUs (AMD EPYC), summing to 6.4 min.", "BoltzTraP2, band interpolation and Boltzmann transport, 4 runs (14 atoms, 9 bands): from 2 s (82 irreducible k-points) to 10 s (1,574 irreducible k-points) on 4 vCPUs (Intel Xeon), summing to 19 s.", "Together these used 1.7 vCPU-hours."]}}